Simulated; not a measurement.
{"formula": "Ta2ZnC", "space_group": "P6_3/mmc", "property": "plasma frequency and Fermi velocity", "method": {"name": "r²SCAN", "program": "The DFT code and BoltzTraP2 26.3.1", "known_error": "In our tests on 28 metals, its plasma frequencies missed the measured ones by 13% in the median and were mostly too high, most of all in the magnets Fe and FeSn, at 1.7 and 2.6 times the measured."}, "notes": ["BoltzTraP2 interpolated the bands from 340 irreducible k-points. The sums over the Fermi surface are at 300 K, without spin–orbit coupling. The plasma frequency is Drude's, unscreened. All electrons are taken to have one mean free path λ, which isn't calculated. Correlations that make electrons heavier are left out."], "values": {"plasma_frequency_eV": 2.77, "rms_fermi_velocity_1e5_m_per_s": 4.15, "resistivity_times_mean_free_path_1e-16_ohm_m2": 29.7, "lowest_plasma_frequency_eV": 2.68, "highest_plasma_frequency_eV": 2.94, "resistivity_times_mean_free_path_along_best_axis_1e-16_ohm_m2": 28.6, "resistivity_times_mean_free_path_along_worst_axis_1e-16_ohm_m2": 30.3}, "structure": {"cell": {"a": 3.106, "c": 13.627}, "sites": [["Ta", "4f", "1/3", "2/3", 0.5893], ["Zn", "2c", "1/3", "2/3", 0.25], ["C", "2a", 0, 0, 0]], "relaxed_in": "r²SCAN", "starting_structure": "a calculated one from the Open Quantum Materials Database"}, "ground_state": {"method": "r²SCAN", "program": "dft", "energy_above_hull_meV_per_atom": 79, "magnetic_order": "none"}, "notes_on_the_results": {"notes": ["The plasma frequency is 2.68 eV in the ab plane and 2.94 along c, with a root mean square of 2.77. On their own k-mesh, these sums have 0.24 states per eV and atom at the Fermi level.", "The resistivity times λ is 30.3 × 10⁻¹⁶ Ω m² in the ab plane and 28.6 along c, with a harmonic mean of 29.7.", "The remaining notes are on the crystal's structure and ground state.", "Spin–orbit coupling takes the ground state's density of states at the Fermi level from 0.23 to 0.17 per eV per atom."]}, "run_times": {"this_property": ["r²SCAN single point with band energies, 2 runs (8 atoms, 507 k-points): 10 s (bands at 81 k-points) and 14 s (bands at 144 k-points) on 4 vCPUs (AMD EPYC).", "r²SCAN single point with band energies, 3 runs (8 atoms, 507 k-points): from 6 s (bands at 340 k-points) to 8 s (bands at 320 k-points) on 16 vCPUs (AMD EPYC), summing to 20 s.", "BoltzTraP2, band interpolation and Boltzmann transport, 3 runs (8 atoms, 5 bands): from 5 s (81 irreducible k-points) to 5 s (340 irreducible k-points) on 4 vCPUs (AMD EPYC), summing to 15 s.", "Together these used 7.9 vCPU-minutes."]}}